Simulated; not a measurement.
{"formula": "Fe3Cr2P6TeO24", "space_group": "R3", "property": "refractive index and optical absorption", "method": {"name": "r²SCAN+U by independent particles, moved to HSE06's gap, without excitons, local fields, phonons or spin–orbit coupling", "program": "dft", "known_error": "We have no test on magnets, and in our tests on 54 other crystals with direct gaps over 1.2 eV, it missed the refractive index measured below the gap by 3% on average."}, "notes": ["In a magnet one shift for all transitions is crude, and those within an ion's own shell, which colour many such crystals, are missing. If p, d or f levels of Te form a band edge, spin–orbit coupling mixes them, which can brighten a weak or forbidden transition, though not one that parity forbids, and can shrink the spread between polarisations.", "The onsets share the error of HSE06's gap. In our tests on 44 magnetic insulators of 3d metals, HSE06 missed the measured gap, mostly an edge of absorption, by 0.7 eV on average, and was usually too wide.", "Coordinates of k are in the reciprocal axes of the conventional cell.", "The remaining notes are on the crystal's structure and ground state.", "In our tests on oxides, the gap in r²SCAN with a U missed measured ones by 0.5 eV on average, and was about as often too wide as too narrow.", "r²SCAN+U can choose the wrong magnetic order, or give one to a crystal that really has none."], "caution": "Some of these results are doubtful; see the notes after them.", "values": {"refractive_index_at_long_wavelengths": 1.91, "electronic_permittivity": 3.64, "refractive_index_at_589_nm": 1.99, "refractive_index_at_589_nm_by_polarisation": {"across c": 1.97, "along c": 2.02}, "birefringence_at_long_wavelengths": 0.029, "birefringence_at_589_nm": 0.052, "abbe_number": null, "onset_of_direct_absorption_at_1_per_μm_eV": 2.63, "onset_above_band_gap_eV": 1.2, "onset_of_direct_absorption_at_10_per_μm_eV": 3.22, "direct_absorption_at_589_nm_per_μm": 0, "efficiency_of_an_ideal_solar_cell_0.5_μm_thick_by_direct_absorption_percent": 2.7}, "structure": {"cell": {"a": 8.697, "c": 19.489}, "sites": [["Fe", "3a", 0, 0, 0], ["Fe", "3a", 0, 0, 0.2022], ["Fe", "3a", 0, 0, 0.5069], ["Cr", "3a", 0, 0, 0.3544], ["Cr", "3a", 0, 0, 0.8559], ["P", "9b", 0.0059, 0.6976, 0.0991], ["P", "9b", 0.0223, 0.3494, 0.2744], ["Te", "3a", 0, 0, 0.6999], ["O", "9b", -0.0119, 0.1566, 0.2801], ["O", "9b", 0.0032, 0.2488, 0.6802], ["O", "9b", 0.0072, 0.8363, 0.7788], ["O", "9b", 0.0072, 0.8024, 0.161], ["O", "9b", 0.1086, 0.6619, 0.6989], ["O", "9b", 0.1646, 0.4604, 0.2225], ["O", "9b", 0.1601, 0.4853, 0.5858], ["O", "9b", 0.1623, 0.6589, 0.0963]], "relaxed_in": "r²SCAN+U (U = 2.5 eV on Fe and 1 eV on Cr)", "starting_structure": "a calculated one from the Materials Project"}, "ground_state": {"method": "r²SCAN+U", "program": "dft", "energy_above_hull_meV_per_atom": 87, "magnetic_order": "ferrimagnetic", "kind_of_order_is_decided_in_this_method": false}, "notes_on_the_results": {"notes": ["Every transition is moved up by 0.70 eV, which makes the least direct gap 2.63 eV, as in HSE06. The band gap in HSE06 is 1.43 eV, and without a phonon or the flip of a spin nothing is absorbed between the two.", "The transition across r²SCAN+U's least direct gap, at the zone-boundary point k = (0.5, 0, 0.5), is weak: its Kane energy 2|p|²/m is 0.06 eV, as a mean over polarisations (0.00 across c and 0.19 along c). No transition at that point up to 3.0 eV higher has a mean Kane energy of 1 eV.", "Some polarisation reaches 1 per μm at 2.63 eV, but from 2.70 to 3.02 eV none does, and only at 3.03 eV do they all. By axis, it is first reached at 3.02 eV across c and 2.63 eV along c. In between, the strongest absorption falls back to 0.15 per μm, at 2.92 eV.", "Up to 10 eV, the mean ε₂, smoothed by 0.1 eV, has peaks of 1.0 at 3.3 eV, 2.3 at 4.3 eV, 4.4 at 6.0 eV and 2.3 at 6.9 eV.", "The mean index rises by 0.1417 from 656 to 486 nm, for an Abbe number of 7.0, which doesn't count, since the crystal absorbs at or near those wavelengths.", "Sunlight (AM1.5G) offers 31.6 mA/cm² above the band gap of 1.43 eV, of which a film 500 nm thick on a mirror, with no reflection at its front, absorbs 2.7 by direct transitions. With only the radiative loss of a perfect absorber with that gap, a film's efficiency would be 2.7%.", "A weaker band lies below the main absorption, and the onset at 1 per μm may be either's.", "The remaining notes are on the crystal's structure and ground state.", "The crystal's relaxation moved far from the starting structure.", "The magnetic order is undecided, since the lowest states are too close to rank with confidence."]}, "run_times": {"this_property": ["HSE06 single point with band energies (36 atoms, 3×3×3 k-mesh, bands at 4 k-points, spin-polarised): 2.2 min on 16 vCPUs (AMD EPYC).", "r²SCAN+U single point with independent-particle optics (36 atoms, 98 k-points, 255 bands, k·p interpolation between the k-points, spin-polarised): 65 s on 16 vCPUs (AMD EPYC).", "r²SCAN+U single point with independent-particle optics (36 atoms, 98 k-points, 1 k-point for the optics, 74 empty bands, spin-polarised): 58 s on 16 vCPUs (AMD EPYC).", "Together these used 68 vCPU-minutes."]}}